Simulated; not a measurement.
{"series": "Ions by the loss of Me from GaMeₙ(OH2), in the gas", "what_changes": "the number of Me ligands, n", "about": "These values are gathered from the members' own records, and the series may have further members that aren't given here. A pair of members is compared in the methods that have both. The methods disagree on it if two put it in opposite orders, each by more than any stated margin, and it's otherwise too close to tell if one is within that margin. Signs are counted likewise. A percentage is null where the mean size is within the margin. Agreement between methods doesn't show that they're right.", "quantities": [{"quantity": "the threshold at 0 K of dissociative attachment, with the electron on what is lost, in eV"}, {"quantity": "the threshold at 0 K of dissociative ionisation, in eV", "methods_and_checks": ["A threshold is the least energy that an electron has to bring for the parts at rest, with no barrier or resonance calculated, and a negative one means that the step gives out energy. Single points in PySCF, in a triple-zeta basis with diffuse functions (quadruple zeta for CCSD(T)), on ωB97X-D3(BJ) structures, with a shared spin–orbit shift and, unless the value is vertical, zero-point energy. A member may never have been made. Each ion has the lowest form that any start reached. Other isomers weren't searched for, and may lie lower. The check that follows covers only the members that are marked as within it. On 16 measured thresholds of dissociative ionisation (of halomethanes, three hydrides and three carbonyls), ωB97M-V is off by a mean of 0.25 eV (2.1%), which passes the limit of 3% that was set beforehand, as do its trends."], "members": [{"member": "e⁻ + GaMe(OH2) → Ga(OH2)⁺ + CH3 + 2 e⁻", "ωB97M-V": 7.75, "PBE0-D3(BJ)": 7.76, "r²SCAN-D4": 7.76, "B2GP-PLYP-D3(BJ)": 7.72, "CCSD(T)": 7.81}, {"member": "e⁻ + GaMe2(OH2) → GaMe(OH2)⁺ + CH3 + 2 e⁻", "ωB97M-V": 8.44, "PBE0-D3(BJ)": 8.4, "r²SCAN-D4": 8.34, "B2GP-PLYP-D3(BJ)": 8.38, "CCSD(T)": 8.51}, {"member": "e⁻ + GaMe3(OH2) → GaMe2(OH2)⁺ + CH3 + 2 e⁻", "ωB97M-V": 8.35, "PBE0-D3(BJ)": 8.27, "r²SCAN-D4": 8.2, "B2GP-PLYP-D3(BJ)": 8.27, "CCSD(T)": 8.43}], "agreement": {"margin": 0.05, "all methods": {"on_each_member's_sign": {"agree": 3, "disagree": 0}, "on_each_pair's_order": {"agree": 3, "disagree": 0}}, "PBE0-D3(BJ) against ωB97M-V": {"on_each_member's_sign": {"agree": 3, "disagree": 0}, "on_each_pair's_order": {"agree": 3, "disagree": 0}, "mean_difference": -0.0367, "mean_absolute_difference_as_percent_of_the_mean_size": 0.5, "mean_absolute_difference_in_changes_between_members_as_percent_of_their_mean_size": 13.0}, "r²SCAN-D4 against ωB97M-V": {"on_each_member's_sign": {"agree": 3, "disagree": 0}, "on_each_pair's_order": {"agree": 3, "disagree": 0}, "mean_difference": -0.08, "mean_absolute_difference_as_percent_of_the_mean_size": 1.1, "mean_absolute_difference_in_changes_between_members_as_percent_of_their_mean_size": 23.2}, "B2GP-PLYP-D3(BJ) against ωB97M-V": {"on_each_member's_sign": {"agree": 3, "disagree": 0}, "on_each_pair's_order": {"agree": 3, "disagree": 0}, "mean_difference": -0.0567, "mean_absolute_difference_as_percent_of_the_mean_size": 0.7, "mean_absolute_difference_in_changes_between_members_as_percent_of_their_mean_size": 7.2}, "CCSD(T) against ωB97M-V": {"on_each_member's_sign": {"agree": 3, "disagree": 0}, "on_each_pair's_order": {"agree": 3, "disagree": 0}, "mean_difference": 0.07, "mean_absolute_difference_as_percent_of_the_mean_size": 0.9, "mean_absolute_difference_in_changes_between_members_as_percent_of_their_mean_size": 2.9}}}, {"quantity": "the threshold at 0 K of dissociative attachment, with the electron on what remains, in eV"}]}